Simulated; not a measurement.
{"series": "Wet etching of SiH(GeH₃)₂–GeH₃, with 3 further water molecules", "what_changes": "the etchant", "about": "These values are gathered from the members' own records, and the series may have further members that aren't given here. A pair of members is compared in the methods that have both. The methods disagree on it if two put it in opposite orders, each by more than any stated margin, and it's otherwise too close to tell if one is within that margin. Signs are counted likewise. A percentage is null where the mean size is within the margin. Agreement between methods doesn't show that they're right.", "quantities": [{"quantity": "the free-energy barrier at 25 °C, in kJ/mol, as the largest rise from the separate reactants, their complex or an intermediate", "methods_and_checks": ["Each cluster is a free molecule, whose name gives the bond that breaks after a dash, or as atoms 1 and 2 of its SMILES, and one step's rate isn't a film's etch rate. The functionals' values are def2-TZVPD single points by PySCF 2.15.1, in SMD water unless another continuum is named, on B3LYP-D4's structures, which a learned potential proposed, and with B3LYP-D4's vibrations. Any CCSD(T) is Psi4 1.11's DLPNO, with MP2's correction to the basis limit and ωB97M-V's solvation. The separate reactants are the cluster alone, and the etchant with its waters, each at 1 mol/L but for water, which is pure. Every method's barrier is along the path whose top is the lowest found by ωB97M-V, though it may start from a minimum beside that path, and every method's highest free energy is on that same path, which needn't be the lowest by the other methods. These calculations missed their check against measurements. ωB97M-V's barriers are 13 kJ/mol (17%) off on average for molecules in water, and order 49 of 53 clearly different pairs rightly, but its differences are about as far off as the measured ones are large. Against films' etch rates it's 27 kJ/mol (30%) off for Si, Ge and their compounds, and 44 (54%) too low for metals' oxides. It orders only 24 of 35 clear pairs of films rightly, and wrongly makes nitride faster than silica in dilute HF, and Ge slower than Si in H₂O₂.", {"for": ["OH⁻", "H₃O⁺ (hydrolysis)", "water, helped by H₃PO₄", "water, helped by NH₃", "OH⁻ with N(CH₃)₄⁺"], "about": "Water's own path also runs in such a bath, so a barrier above water's doesn't mean that this etchant slows the step."}, {"for": ["H₃O⁺ (hydrolysis)"], "about": "H₃O⁺ has to stay beside the bond, and one of its own few waters attacks, so its barrier is probably higher than in a bath. "}, {"for": ["HF with H₃O⁺", "F⁻ with NH₄⁺", "HF₂⁻ with NH₄⁺", "OH⁻ with N(CH₃)₄⁺", "H₂O₂ with HF, as an oxidant", "H₂O₂ with F⁻, as an oxidant", "H₂O₂ with NH₃, as an oxidant", "H₂O₂ with HCl, as an oxidant", "peracetic acid with HF, as an oxidant", "H₂SO₅, as an oxidant"], "about": "The etchant's parts start together, and the cost of bringing them together from a dilute bath is left out."}, {"for": ["H₂O₂, as an oxidant", "HO₂⁻, as an oxidant", "peracetic acid, as an oxidant", "H₂O₂ with HF, as an oxidant", "H₂O₂ with F⁻, as an oxidant", "H₂O₂ with NH₃, as an oxidant", "H₂O₂ with HCl, as an oxidant", "peracetic acid with HF, as an oxidant", "H₂SO₅, as an oxidant"], "about": "In our oxidations by peroxides, ωB97M-V is on average 14 kJ/mol (about 12% of the barrier) above CCSD(T) at 100 highest saddles whose O–O is over 1.7 Å, by up to 49, but on average level with it at 292 shorter ones. So a barrier with a long O–O is probably too high, and its choice between two mechanisms with unlike O–O lengths is unreliable."}, {"for": ["H₂O₂, as an oxidant", "HO₂⁻, as an oxidant", "peracetic acid, as an oxidant", "H₂O₂ with HF, as an oxidant", "H₂O₂ with F⁻, as an oxidant", "H₂O₂ with NH₃, as an oxidant", "H₂O₂ with HCl, as an oxidant", "peracetic acid with HF, as an oxidant", "H₂SO₅, as an oxidant", "ClO⁻, as an oxidant"], "about": "The products' complex is the lowest oxidised form that was found, which may lie further steps beyond the last saddle."}, {"for": ["ClO⁻, as an oxidant"], "about": "The search sought only the transfer of the oxidant's O, and not of its Cl, which may be much faster."}], "members": [{"member": "water", "note": "Associative.", "ωB97M-V": 119.6, "PBE0-D3(BJ)": 120.0, "r²SCAN-D4": 115.6, "LC-ωPBE-D3(BJ)": 133.0, "ωB97M-V in C-PCM": 132.9}, {"member": "OH⁻", "note": "Associative.", "ωB97M-V": 54.6, "PBE0-D3(BJ)": 60.9, "r²SCAN-D4": 55.2, "LC-ωPBE-D3(BJ)": 64.9, "ωB97M-V in C-PCM": 43.5}, {"member": "H₃O⁺ (hydrolysis)", "note": "Direct.", "ωB97M-V": 170.9, "PBE0-D3(BJ)": 170.7, "r²SCAN-D4": 165.8, "LC-ωPBE-D3(BJ)": 183.9, "ωB97M-V in C-PCM": 193.2}, {"member": "HF", "note": "Associative.", "ωB97M-V": 105.8, "PBE0-D3(BJ)": 110.5, "r²SCAN-D4": 105.0, "LC-ωPBE-D3(BJ)": 122.6, "ωB97M-V in C-PCM": 124.8}, {"member": "F⁻", "note": "Associative.", "ωB97M-V": 93.3, "PBE0-D3(BJ)": 103.9, "r²SCAN-D4": 89.1, "LC-ωPBE-D3(BJ)": 112.6, "ωB97M-V in C-PCM": 84.4}, {"member": "HF₂⁻", "note": "Associative. Its record lists a doubt.", "ωB97M-V": 98.5, "r²SCAN-D4": 99.1, "LC-ωPBE-D3(BJ)": 125.9, "ωB97M-V in C-PCM": 101.5}, {"member": "HF with H₃O⁺", "note": "Direct. Its zero leaves out the coming together of HF and H₃O⁺ from a dilute bath, whose free energy is +21 kJ/mol by ωB97M-V at 1 mol/L, from three waters round each. Its record lists a doubt.", "ωB97M-V": 133.3, "PBE0-D3(BJ)": 143.7, "r²SCAN-D4": 138.6, "LC-ωPBE-D3(BJ)": 151.6, "ωB97M-V in C-PCM": 167.8}, {"member": "F⁻ with NH₄⁺", "note": "Associative. Its zero leaves out the coming together of F⁻ and NH₄⁺ from a dilute bath, whose free energy is −6 kJ/mol by ωB97M-V at 1 mol/L, from three waters round each.", "ωB97M-V": 105.1, "PBE0-D3(BJ)": 113.4, "r²SCAN-D4": 104.9, "LC-ωPBE-D3(BJ)": 122.9, "ωB97M-V in C-PCM": 95.0}, {"member": "HF₂⁻ with NH₄⁺", "note": "Associative. Its zero leaves out the coming together of HF₂⁻ and NH₄⁺ from a dilute bath, whose free energy is +11 kJ/mol by ωB97M-V at 1 mol/L, from three waters round each.", "ωB97M-V": 95.8, "PBE0-D3(BJ)": 104.3, "r²SCAN-D4": 98.2, "LC-ωPBE-D3(BJ)": 117.3, "ωB97M-V in C-PCM": 100.1}, {"member": "water, helped by H₃PO₄", "note": "Direct.", "ωB97M-V": 132.7, "PBE0-D3(BJ)": 133.8, "r²SCAN-D4": 130.8, "LC-ωPBE-D3(BJ)": 144.1, "ωB97M-V in C-PCM": 139.5}, {"member": "water, helped by NH₃", "note": "Direct. Its record lists a doubt.", "ωB97M-V": 79.9, "PBE0-D3(BJ)": 76.1, "r²SCAN-D4": 74.7, "LC-ωPBE-D3(BJ)": 83.2, "ωB97M-V in C-PCM": 86.1}, {"member": "OH⁻ with N(CH₃)₄⁺", "note": "Associative. Its zero leaves out the coming together of C₄H₁₂N⁺ and OH⁻ from a dilute bath, whose free energy is +6 kJ/mol by ωB97M-V at 1 mol/L, from three waters round each.", "ωB97M-V": 47.1, "PBE0-D3(BJ)": 52.1, "r²SCAN-D4": 51.6, "LC-ωPBE-D3(BJ)": 53.1}, {"member": "NH₂O⁻", "note": "Associative.", "ωB97M-V": 69.3, "PBE0-D3(BJ)": 78.6, "r²SCAN-D4": 67.6, "LC-ωPBE-D3(BJ)": 86.1, "ωB97M-V in C-PCM": 61.8}, {"member": "H₂O₂, as an oxidant", "note": "Oxidation in one step.", "ωB97M-V": 146.0, "PBE0-D3(BJ)": 125.5, "r²SCAN-D4": 87.8, "LC-ωPBE-D3(BJ)": 171.6, "ωB97M-V in C-PCM": 154.7}, {"member": "HO₂⁻, as an oxidant", "note": "Oxidation in several steps.", "ωB97M-V": 76.6, "PBE0-D3(BJ)": 66.6, "r²SCAN-D4": 47.1, "LC-ωPBE-D3(BJ)": 109.0, "ωB97M-V in C-PCM": 65.4}, {"member": "peracetic acid, as an oxidant", "note": "Oxidation in several steps.", "ωB97M-V": 121.2, "PBE0-D3(BJ)": 106.7, "r²SCAN-D4": 83.9, "LC-ωPBE-D3(BJ)": 141.7, "ωB97M-V in C-PCM": 131.5}, {"member": "H₂O₂ with HF, as an oxidant", "note": "Oxidation in several steps. Its zero leaves out the coming together of HF and H₂O₂ from a dilute bath, whose free energy is +10 kJ/mol by ωB97M-V at 1 mol/L, from three waters round each.", "ωB97M-V": 138.2, "PBE0-D3(BJ)": 122.1, "LC-ωPBE-D3(BJ)": 159.1, "ωB97M-V in C-PCM": 149.9}, {"member": "H₂O₂ with F⁻, as an oxidant", "note": "Oxidation in several steps. Its zero leaves out the coming together of F⁻ and H₂O₂ from a dilute bath, whose free energy is −6 kJ/mol by ωB97M-V at 1 mol/L, from three waters round each.", "ωB97M-V": 127.1, "PBE0-D3(BJ)": 113.2, "r²SCAN-D4": 83.3, "LC-ωPBE-D3(BJ)": 157.2, "ωB97M-V in C-PCM": 107.4}, {"member": "H₂O₂ with NH₃, as an oxidant", "note": "Oxidation in several steps. Its zero leaves out the coming together of NH₃ and H₂O₂ from a dilute bath, whose free energy is +3 kJ/mol by ωB97M-V at 1 mol/L, from three waters round each.", "ωB97M-V": 83.8, "PBE0-D3(BJ)": 74.2, "r²SCAN-D4": 59.0, "LC-ωPBE-D3(BJ)": 106.6, "ωB97M-V in C-PCM": 83.0}, {"member": "H₂O₂ with HCl, as an oxidant", "note": "Oxidation in one step. Its zero leaves out the coming together of Cl⁻, H₃O⁺ and H₂O₂ from a dilute bath, whose free energy is +42 kJ/mol by ωB97M-V at 1 mol/L, from three waters round each. Its record lists a doubt.", "ωB97M-V": 141.2, "PBE0-D3(BJ)": 133.4, "LC-ωPBE-D3(BJ)": 160.2, "ωB97M-V in C-PCM": 151.2}, {"member": "peracetic acid with HF, as an oxidant", "note": "Oxidation in one step. Its zero leaves out the coming together of C₂H₄O₃ and HF from a dilute bath, whose free energy is +7 kJ/mol by ωB97M-V at 1 mol/L, from three waters round each.", "ωB97M-V": 121.5, "PBE0-D3(BJ)": 107.0, "r²SCAN-D4": 78.7, "LC-ωPBE-D3(BJ)": 142.5, "ωB97M-V in C-PCM": 129.9}, {"member": "H₂SO₅, as an oxidant", "note": "Oxidation in one step. Its zero leaves out the coming together of HSO₅⁻ and H₃O⁺ from a dilute bath, whose free energy is +20 kJ/mol by ωB97M-V at 1 mol/L, from three waters round each. Its record lists a doubt.", "ωB97M-V": 142.8, "PBE0-D3(BJ)": 127.4, "LC-ωPBE-D3(BJ)": 159.2, "ωB97M-V in C-PCM": 163.6}, {"member": "ClO⁻, as an oxidant", "note": "Oxidation in several steps.", "ωB97M-V": 65.6, "PBE0-D3(BJ)": 58.1, "r²SCAN-D4": 45.5, "LC-ωPBE-D3(BJ)": 90.6, "ωB97M-V in C-PCM": 58.8}]}, {"quantity": "the path's highest free energy above the separate reactants at 25 °C, in kJ/mol", "methods_and_checks": ["Each cluster is a free molecule, whose name gives the bond that breaks after a dash, or as atoms 1 and 2 of its SMILES, and one step's rate isn't a film's etch rate. The functionals' values are def2-TZVPD single points by PySCF 2.15.1, in SMD water unless another continuum is named, on B3LYP-D4's structures, which a learned potential proposed, and with B3LYP-D4's vibrations. Any CCSD(T) is Psi4 1.11's DLPNO, with MP2's correction to the basis limit and ωB97M-V's solvation. The separate reactants are the cluster alone, and the etchant with its waters, each at 1 mol/L but for water, which is pure. Every method's barrier is along the path whose top is the lowest found by ωB97M-V, though it may start from a minimum beside that path, and every method's highest free energy is on that same path, which needn't be the lowest by the other methods. These calculations missed their check against measurements. ωB97M-V's barriers are 13 kJ/mol (17%) off on average for molecules in water, and order 49 of 53 clearly different pairs rightly, but its differences are about as far off as the measured ones are large. Against films' etch rates it's 27 kJ/mol (30%) off for Si, Ge and their compounds, and 44 (54%) too low for metals' oxides. It orders only 24 of 35 clear pairs of films rightly, and wrongly makes nitride faster than silica in dilute HF, and Ge slower than Si in H₂O₂.", {"for": ["OH⁻", "H₃O⁺ (hydrolysis)", "water, helped by H₃PO₄", "water, helped by NH₃", "OH⁻ with N(CH₃)₄⁺"], "about": "Water's own path also runs in such a bath, so a barrier above water's doesn't mean that this etchant slows the step."}, {"for": ["H₃O⁺ (hydrolysis)"], "about": "H₃O⁺ has to stay beside the bond, and one of its own few waters attacks, so its barrier is probably higher than in a bath. "}, {"for": ["HF with H₃O⁺", "F⁻ with NH₄⁺", "HF₂⁻ with NH₄⁺", "OH⁻ with N(CH₃)₄⁺", "H₂O₂ with HF, as an oxidant", "H₂O₂ with F⁻, as an oxidant", "H₂O₂ with NH₃, as an oxidant", "H₂O₂ with HCl, as an oxidant", "peracetic acid with HF, as an oxidant", "H₂SO₅, as an oxidant"], "about": "The etchant's parts start together, and the cost of bringing them together from a dilute bath is left out."}, {"for": ["H₂O₂, as an oxidant", "HO₂⁻, as an oxidant", "peracetic acid, as an oxidant", "H₂O₂ with HF, as an oxidant", "H₂O₂ with F⁻, as an oxidant", "H₂O₂ with NH₃, as an oxidant", "H₂O₂ with HCl, as an oxidant", "peracetic acid with HF, as an oxidant", "H₂SO₅, as an oxidant"], "about": "In our oxidations by peroxides, ωB97M-V is on average 14 kJ/mol (about 12% of the barrier) above CCSD(T) at 100 highest saddles whose O–O is over 1.7 Å, by up to 49, but on average level with it at 292 shorter ones. So a barrier with a long O–O is probably too high, and its choice between two mechanisms with unlike O–O lengths is unreliable."}, {"for": ["H₂O₂, as an oxidant", "HO₂⁻, as an oxidant", "peracetic acid, as an oxidant", "H₂O₂ with HF, as an oxidant", "H₂O₂ with F⁻, as an oxidant", "H₂O₂ with NH₃, as an oxidant", "H₂O₂ with HCl, as an oxidant", "peracetic acid with HF, as an oxidant", "H₂SO₅, as an oxidant", "ClO⁻, as an oxidant"], "about": "The products' complex is the lowest oxidised form that was found, which may lie further steps beyond the last saddle."}, {"for": ["ClO⁻, as an oxidant"], "about": "The search sought only the transfer of the oxidant's O, and not of its Cl, which may be much faster."}], "members": [{"member": "water", "ωB97M-V": 119.6, "PBE0-D3(BJ)": 120.0, "r²SCAN-D4": 115.6, "LC-ωPBE-D3(BJ)": 133.0, "ωB97M-V in C-PCM": 132.9}, {"member": "OH⁻", "ωB97M-V": 54.6, "PBE0-D3(BJ)": 60.9, "r²SCAN-D4": 55.2, "LC-ωPBE-D3(BJ)": 64.9, "ωB97M-V in C-PCM": 43.5}, {"member": "H₃O⁺ (hydrolysis)", "ωB97M-V": 170.9, "PBE0-D3(BJ)": 170.7, "r²SCAN-D4": 165.8, "LC-ωPBE-D3(BJ)": 183.9, "ωB97M-V in C-PCM": 193.2}, {"member": "HF", "ωB97M-V": 105.8, "PBE0-D3(BJ)": 110.5, "r²SCAN-D4": 105.0, "LC-ωPBE-D3(BJ)": 122.6, "ωB97M-V in C-PCM": 124.8}, {"member": "F⁻", "ωB97M-V": 93.3, "PBE0-D3(BJ)": 103.9, "r²SCAN-D4": 89.1, "LC-ωPBE-D3(BJ)": 112.6, "ωB97M-V in C-PCM": 84.4}, {"member": "HF₂⁻", "ωB97M-V": 98.5, "r²SCAN-D4": 99.1, "LC-ωPBE-D3(BJ)": 125.9, "ωB97M-V in C-PCM": 101.5}, {"member": "HF with H₃O⁺", "ωB97M-V": 133.3, "PBE0-D3(BJ)": 143.7, "r²SCAN-D4": 138.6, "LC-ωPBE-D3(BJ)": 151.6, "ωB97M-V in C-PCM": 167.8}, {"member": "F⁻ with NH₄⁺", "ωB97M-V": 105.1, "PBE0-D3(BJ)": 113.4, "r²SCAN-D4": 104.9, "LC-ωPBE-D3(BJ)": 122.9, "ωB97M-V in C-PCM": 95.0}, {"member": "HF₂⁻ with NH₄⁺", "ωB97M-V": 95.8, "PBE0-D3(BJ)": 104.3, "r²SCAN-D4": 98.2, "LC-ωPBE-D3(BJ)": 117.3, "ωB97M-V in C-PCM": 100.1}, {"member": "water, helped by H₃PO₄", "ωB97M-V": 132.7, "PBE0-D3(BJ)": 133.8, "r²SCAN-D4": 130.8, "LC-ωPBE-D3(BJ)": 144.1, "ωB97M-V in C-PCM": 139.5}, {"member": "water, helped by NH₃", "ωB97M-V": 79.9, "PBE0-D3(BJ)": 76.1, "r²SCAN-D4": 74.7, "LC-ωPBE-D3(BJ)": 83.2, "ωB97M-V in C-PCM": 86.1}, {"member": "OH⁻ with N(CH₃)₄⁺", "ωB97M-V": 47.1, "PBE0-D3(BJ)": 52.1, "r²SCAN-D4": 51.6, "LC-ωPBE-D3(BJ)": 53.1}, {"member": "NH₂O⁻", "ωB97M-V": 69.3, "PBE0-D3(BJ)": 78.6, "r²SCAN-D4": 67.6, "LC-ωPBE-D3(BJ)": 86.1, "ωB97M-V in C-PCM": 61.8}, {"member": "H₂O₂, as an oxidant", "ωB97M-V": 146.0, "PBE0-D3(BJ)": 125.5, "r²SCAN-D4": 87.8, "LC-ωPBE-D3(BJ)": 171.6, "ωB97M-V in C-PCM": 154.7}, {"member": "HO₂⁻, as an oxidant", "ωB97M-V": 76.6, "PBE0-D3(BJ)": 66.6, "r²SCAN-D4": 47.1, "LC-ωPBE-D3(BJ)": 109.0, "ωB97M-V in C-PCM": 65.4}, {"member": "peracetic acid, as an oxidant", "ωB97M-V": 121.2, "PBE0-D3(BJ)": 106.7, "r²SCAN-D4": 83.9, "LC-ωPBE-D3(BJ)": 141.7, "ωB97M-V in C-PCM": 131.5}, {"member": "H₂O₂ with HF, as an oxidant", "ωB97M-V": 138.2, "PBE0-D3(BJ)": 122.1, "LC-ωPBE-D3(BJ)": 159.1, "ωB97M-V in C-PCM": 149.9}, {"member": "H₂O₂ with F⁻, as an oxidant", "ωB97M-V": 127.1, "PBE0-D3(BJ)": 113.2, "r²SCAN-D4": 83.3, "LC-ωPBE-D3(BJ)": 157.2, "ωB97M-V in C-PCM": 107.4}, {"member": "H₂O₂ with NH₃, as an oxidant", "ωB97M-V": 83.8, "PBE0-D3(BJ)": 74.2, "r²SCAN-D4": 59.0, "LC-ωPBE-D3(BJ)": 106.6, "ωB97M-V in C-PCM": 83.0}, {"member": "H₂O₂ with HCl, as an oxidant", "ωB97M-V": 141.2, "PBE0-D3(BJ)": 133.4, "LC-ωPBE-D3(BJ)": 160.2, "ωB97M-V in C-PCM": 151.2}, {"member": "peracetic acid with HF, as an oxidant", "ωB97M-V": 121.5, "PBE0-D3(BJ)": 107.0, "r²SCAN-D4": 78.7, "LC-ωPBE-D3(BJ)": 142.5, "ωB97M-V in C-PCM": 129.9}, {"member": "H₂SO₅, as an oxidant", "ωB97M-V": 142.8, "PBE0-D3(BJ)": 127.4, "LC-ωPBE-D3(BJ)": 159.2, "ωB97M-V in C-PCM": 163.6}, {"member": "ClO⁻, as an oxidant", "ωB97M-V": 65.6, "PBE0-D3(BJ)": 58.1, "r²SCAN-D4": 45.5, "LC-ωPBE-D3(BJ)": 90.6, "ωB97M-V in C-PCM": 58.8}]}, {"quantity": "the free energy of the whole reaction with the neutral reagent, between separate molecules with no explicit water at 25 °C, in kJ/mol", "methods_and_checks": ["Each cluster is a free molecule, whose name gives the bond that breaks after a dash, or as atoms 1 and 2 of its SMILES, and one step's rate isn't a film's etch rate. The functionals' values are def2-TZVPD single points by PySCF 2.15.1, in SMD water unless another continuum is named, on B3LYP-D4's structures, which a learned potential proposed, and with B3LYP-D4's vibrations. Any CCSD(T) is Psi4 1.11's DLPNO, with MP2's correction to the basis limit and ωB97M-V's solvation. The separate reactants are the cluster alone, and the etchant with its waters, each at 1 mol/L but for water, which is pure.", "Against eight measured equilibria, ωB97M-V's net reactions are 28 kJ/mol (109%) too favourable for the four in which HF replaces a borate's OH, and 6 (47%) off on average for the rest.", {"for": ["HF"], "about": "Against the NBS tables (Wagman et al., J. Phys. Chem. Ref. Data 11, Suppl. 2, 1982), ωB97M-V in SMD hydrates a lone HF 14 kJ/mol (43%) too weakly, and a water 4 kJ/mol (16%) too strongly, which by itself makes the side with HF too high."}], "members": [{"member": "water", "ωB97M-V": -49.6, "PBE0-D3(BJ)": -32.9, "r²SCAN-D4": -45.8, "LC-ωPBE-D3(BJ)": -39.9, "CCSD(T)": -44.1, "ωB97M-V in C-PCM": -53.7}, {"member": "HF", "ωB97M-V": -82.4, "PBE0-D3(BJ)": -62.7, "r²SCAN-D4": -78.5, "LC-ωPBE-D3(BJ)": -71.2, "CCSD(T)": -75.9, "ωB97M-V in C-PCM": -81.9}, {"member": "H₂O₂, as an oxidant", "ωB97M-V": -408.1, "PBE0-D3(BJ)": -386.6, "r²SCAN-D4": -397.8, "LC-ωPBE-D3(BJ)": -401.7, "CCSD(T)": -414.5, "ωB97M-V in C-PCM": -405.4}, {"member": "peracetic acid, as an oxidant", "ωB97M-V": -411.5, "PBE0-D3(BJ)": -387.6, "r²SCAN-D4": -391.7, "LC-ωPBE-D3(BJ)": -406.1, "CCSD(T)": -415.1, "ωB97M-V in C-PCM": -406.9}, {"member": "H₂SO₅, as an oxidant", "ωB97M-V": -430.3, "PBE0-D3(BJ)": -408.7, "r²SCAN-D4": -412.4, "LC-ωPBE-D3(BJ)": -427.5, "CCSD(T)": -434.3, "ωB97M-V in C-PCM": -426.7}], "agreement": {"margin": 4.0, "all methods": {"on_each_member's_sign": {"agree": 5, "disagree": 0}, "on_each_pair's_order": {"agree": 9, "disagree": 1}}, "PBE0-D3(BJ) against ωB97M-V": {"on_each_member's_sign": {"agree": 5, "disagree": 0}, "on_each_pair's_order": {"agree": 9, "disagree": 0, "too_close_to_tell": 1}, "mean_difference": 20.7, "mean_absolute_difference_as_percent_of_the_mean_size": 7.5, "mean_absolute_difference_in_changes_between_members_as_percent_of_their_mean_size": 1.5}, "r²SCAN-D4 against ωB97M-V": {"on_each_member's_sign": {"agree": 5, "disagree": 0}, "on_each_pair's_order": {"agree": 9, "disagree": 0, "too_close_to_tell": 1}, "mean_difference": 11.1, "mean_absolute_difference_as_percent_of_the_mean_size": 4.0, "mean_absolute_difference_in_changes_between_members_as_percent_of_their_mean_size": 4.2}, "LC-ωPBE-D3(BJ) against ωB97M-V": {"on_each_member's_sign": {"agree": 5, "disagree": 0}, "on_each_pair's_order": {"agree": 9, "disagree": 0, "too_close_to_tell": 1}, "mean_difference": 7.1, "mean_absolute_difference_as_percent_of_the_mean_size": 2.6, "mean_absolute_difference_in_changes_between_members_as_percent_of_their_mean_size": 1.9}, "CCSD(T) against ωB97M-V": {"on_each_member's_sign": {"agree": 5, "disagree": 0}, "on_each_pair's_order": {"agree": 9, "disagree": 0, "too_close_to_tell": 1}, "mean_difference": -0.4, "mean_absolute_difference_as_percent_of_the_mean_size": 1.9, "mean_absolute_difference_in_changes_between_members_as_percent_of_their_mean_size": 3.2}, "ωB97M-V in C-PCM against ωB97M-V": {"on_each_member's_sign": {"agree": 5, "disagree": 0}, "on_each_pair's_order": {"agree": 9, "disagree": 0, "too_close_to_tell": 1}, "mean_difference": 1.46, "mean_absolute_difference_as_percent_of_the_mean_size": 1.1, "mean_absolute_difference_in_changes_between_members_as_percent_of_their_mean_size": 1.9}}}]}